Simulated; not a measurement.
{"formula": "C5H8N2O3", "space_group": "P2_1", "property": "relaxed structure and formation energy", "method": {"name": "r²SCAN+rVV10", "program": "dft", "known_error": "On molecular and organic crystals with hydrogen in our tests, none with a Hubbard U, it put 14 formation energies 0.1 eV per atom below their measured enthalpies, and made volumes 5% too small, on average. Its competing phases and elements may have used any of our builds. Put on one zero, their energies agreed within 0.13 meV per atom in nine of ten, but about one magnetic run in fifty ended in another state."}, "notes": ["The hull is built from a list of measured and predicted phases of these elements, in the same method. Most of those were relaxed by a learned potential and then loosely by DFT, which in a few left the potential's cell as it was.", "The formation energy leaves out zero-point energy, which matters with so much hydrogen, and in our tests those of compounds rich in N–H bonds lay 0.06 to 0.19 eV per atom below their measured enthalpies.", "The cohesive energy is relative to free atoms, and not to free molecules.", "An organic compound can lie far above the hull and still keep, since its bonds change only over high barriers.", "The groups are judged by their atoms' distances, and leave out bonds to metals.", "A label such as C1 counts that element's sites, in the structure's order.", "The formation energy is relative to graphite, H₂ molecules, O₂ molecules and N₂ molecules.", "In a crystal of molecules, the gap in r²SCAN+rVV10 was typically 35 to 45% narrower than by G₀W₀ in our tests."], "structure": {"cell": {"a": 4.855, "b": 6.424, "c": 9.375, "beta": 89.52}, "sites": [["C", "2a", -0.0126, 0, 0.2569], ["C", "2a", 0.1074, 0.8773, 0.752], ["C", "2a", 0.1346, 0.92, 0.123], ["C", "2a", 0.1529, 0.4152, 0.3282], ["C", "2a", 0.1999, 0.0394, 0.3712], ["H", "2a", -0.0196, 0.8863, 0.0417], ["H", "2a", 0.146, 0.3742, 0.7048], ["H", "2a", 0.1192, 0.5453, 0.4009], ["H", "2a", 0.2413, 0.7751, 0.1497], ["H", "2a", 0.3098, 0.4682, 0.2515], ["H", "2a", 0.3581, 0.6537, 0.8311], ["H", "2a", 0.3255, 0.0638, 0.9688], ["H", "2a", 0.4081, 0.2655, 0.476], ["O", "2a", 0.2425, 0.0291, 0.7957], ["O", "2a", 0.3161, 0.8884, 0.4264], ["O", "2a", 0.3237, 0.0736, 0.0736], ["N", "2a", 0.1816, 0.6807, 0.7745], ["N", "2a", 0.2525, 0.236, 0.4059]], "relaxed_in": "r²SCAN+rVV10", "before_relaxation": {"source": "a measured one from the Crystallography Open Database", "space_group": "P2_1", "cell": {"a": 4.896, "b": 6.55, "c": 9.737, "beta": 90.8}, "sites": [["C", "2a", 0.0044, 0, 0.2527], ["C", "2a", 0.0943, 0.8711, 0.7574], ["C", "2a", 0.1484, 0.9179, 0.1257], ["C", "2a", 0.1592, 0.4107, 0.3275], ["C", "2a", 0.2143, 0.0413, 0.3659], ["H", "2a", 0.002, 0.8943, 0.06], ["H", "2a", 0.12, 0.3973, 0.721], ["H", "2a", 0.131, 0.5153, 0.395], ["H", "2a", 0.237, 0.7923, 0.15], ["H", "2a", 0.292, 0.4553, 0.266], ["H", "2a", 0.305, 0.6633, 0.83], ["H", "2a", 0.316, 0.0593, 0.991], ["H", "2a", 0.388, 0.2553, 0.461], ["O", "2a", 0.2285, 0.0183, 0.8011], ["O", "2a", 0.3296, 0.8937, 0.42], ["O", "2a", 0.3321, 0.0688, 0.0753], ["N", "2a", 0.1626, 0.6772, 0.7808], ["N", "2a", 0.2616, 0.2334, 0.4009]]}}, "values": {"formation_energy_eV_per_atom": -0.462, "energy_above_hull_meV_per_atom": 165, "cohesive_energy_eV_per_atom": 4.65, "band_gap_eV": 4.83, "gap_is_direct": true, "least_direct_gap_eV": 4.83, "density_g_per_cm3": 1.64, "volume_Å3_per_atom": 8.12, "magnetic_order": "none", "covalent_groups_of_non_metals_per_formula_unit": {"C5H8N2O3": 1}, "dimensions_of_bonding": 0, "is_polar": true, "nearest_neighbours_Å": {"H–O": 0.98, "H–N": 1.02, "C–H": 1.09, "C–O": 1.24}, "neighbours": {"C1": "1 H at 1.09 Å, 1 N at 1.45 Å and 2 C at 1.51 and 1.53 Å", "C2 and C5": "1 O at 1.24 to 1.25 Å, 1 N at 1.33 Å (O–C–N 123 to 124°) and 1 C at 1.50 to 1.51 Å", "C3": "2 H at 1.10 Å (109° apart), 1 O at 1.42 Å and 1 C at 1.53 Å (O–C–C 109°)", "C4": "2 H at 1.09 and 1.10 Å (106° apart), 1 N at 1.45 Å and 1 C at 1.50 Å (N–C–C 114°)", "H1, H2, H3, H4 and H5": "1 C at 1.09 to 1.10 Å", "H6 and H8": "1 N at 1.02 to 1.03 Å, facing 1 O at 1.81 to 1.86 Å (N–H···O 164 to 174°)", "H7": "1 O at 0.98 Å, facing 1 O at 1.69 Å (O–H···O 165°)", "O1 and O2": "1 C at 1.24 to 1.25 Å", "O3": "1 H at 0.98 Å and 1 C at 1.42 Å", "N1 and N2": "1 H at 1.02 to 1.03 Å and 2 C at 1.33 to 1.45 Å (C–N–C 124 to 125°)"}, "lowest_mixture_of_other_formulas": [{"formula": "(NH4)2CO3·H2O", "space_group": "Pnma", "share_of_atoms": 0.472, "formation_energy_eV_per_atom": -0.855, "structure_is_from": "OQMD"}, {"formula": "NH4CH2O2N", "space_group": "Ibam", "share_of_atoms": 0.306, "formation_energy_eV_per_atom": -0.731, "structure_is_from": "the Materials Project"}, {"formula": "C", "share_of_atoms": 0.222}], "energy_above_that_mixture_meV_per_atom": 165}, "measured": ["Measured at 291 K: a = 4.896 Å, b = 6.550 Å, c = 9.737 Å and β = 90.80° (Swenson et al., Acta Crystallographica C, 1996; COD 2004537). The relaxed volume is 6.3% smaller. In the measured cell, the relaxed fractional coordinates put every atom but H within 0.12 Å of its measured place, and every H within 0.28 Å. A measured place of H is often rough, above all where it was found with X-rays, which hardly see H and put it too near the atom that it is bonded to."], "notes_on_the_results": {"notes": ["DFT reaches this structure both by itself and after a learned potential has taken the relaxation's first steps. No distortion of lower symmetry was looked for, except any that an order of spins or orbitals brings, so the crystal may be unstable against one.", "Its volume ends 6% smaller than in the measured structure from which it began. The calculation leaves out thermal and zero-point expansion.", "The strongest bonds, judged by their lengths, form separate C₅H₈O₃N₂ groups, and the shortest contact between those is H–O at 1.69 Å. Between atoms other than H it is O–O at 2.65 Å.", "Another structure of this formula, a measured one (COD 2008677) in space group P2_1/c, made of separate C₅H₆O₂N₂ and H₂O groups, lies 29 meV per atom below the crystal. That structure has a formation energy of −0.490 eV per atom and 8.5 Å³ per atom, and is listed with 72 atoms in its primitive cell. On its own mesh of k-points, that structure's gap is 4.6 eV in r²SCAN+rVV10.", "No moments survive from a start with parallel spins.", "The band gap is direct, at Γ. The conduction bands are as low at a point near k = (0.13, 0, −0.03), to within 0.01 eV. Here k is in the reciprocal axes of the conventional cell."]}, "run_times": {"relaxation_and_ground_state": ["The learned potential PET-MAD, first guess at the structure, which DFT may not use (36 atoms): 25 s on 4 vCPUs (AMD EPYC).", "r²SCAN+rVV10 single point, 2 runs (36 atoms, spin-polarised): 10 s (36 k-points) and 11 s (30 k-points) on 16 vCPUs (AMD EPYC).", "r²SCAN+rVV10 relaxation, 5 runs (36 atoms): from 9 s (36 k-points, 2 steps) to 23 s (30 k-points, 14 steps) on 16 vCPUs (AMD EPYC), summing to 82 s.", "r²SCAN+rVV10 single point with band energies, 2 runs (36 atoms, 36 k-points): 8 s (bands at 15 k-points) and 16 s (bands at 94 k-points) on 16 vCPUs (AMD EPYC).", "Together these used 36 vCPU-minutes."]}}